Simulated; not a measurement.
{"material": "P6₃/mmc Co(10-11) on Im-3m Ta(100)", "family": "joints between two conductors", "design": {"substrate": "Ta", "film": "Co", "fit": 1}, "method": "One abrupt interface between two stoichiometric slabs in vacuum, at 0 K, with the film strained to the substrate. Indices are on the axes of each space group's standard setting. Each crystal was relaxed beforehand in r²SCAN+rVV10 in VASP. The learned potential PET-MAD ranked its faces and endings, and with D3 chose the arrangement, and but for magnetic metals and some other magnets set the film's thinning and inner displacements and each slab's far face, which DFT holds as they are. r²SCAN+rVV10 in our DFT code (PAW, 480 eV, dipole correction) relaxed up to 6 Å on each side of the interface, and the same atoms of each slab alone, for up to three pairs of endings. The values are those of the pair with the highest work of separation less the cost of its two cuts, which is the potential's less what the bare slabs gain in DFT.", "check_against_measurements": {"summary": "The works were compared with published values for 30 pairs. The 6 pairs of solid elements, whose values rest on estimated surface energies, were 0.27 J/m² off (root mean square), but the 24 of a metal on a carbide, nitride or boride, mostly measured as liquid drops and then raised by 28% (the median by which the solid metals' calculated surface energies exceed their liquids' measured surface tensions), were 1.3 J/m² too high on average, and their differences hardly beat predicting none (1.15 against 1.26 J/m²). The work functions of 41 faces, nearly all of elements, were 0.31 eV off, and 0.11 eV too low on average. Works between other compounds, and the distance, are unchecked. About a fifth of the library was added after this comparison: most of its magnets, ordered alloys and semimetals, every crystal of over 24 atoms, and those with Pr, Nd or a noble gas.", "properties": {"work of separation": {"bar": "missed, with an error in a change of 1.18 J/m², against a bar of 0.45 and 1.44 for predicting no change", "least_change_taken_as_resolved": "1.45 J/m²"}, "contact potential": {"bar": "missed, with an error in a change of 0.41 eV, against a bar of 0.30 and 0.82 for predicting no change", "least_change_taken_as_resolved": "0.45 eV"}}}, "warnings": ["Nothing tests how far the two crystals would react in time, or whether this interface could be grown. Other faces, endings or oxygen contents can give very different values."], "substrate": {"formula": "Ta", "space_group": "Im-3m", "lattice_lengths_A": [3.294, 3.294, 3.294], "face": "(100)", "cells_in_the_ending": 1, "outer_planes_before_relaxing": "Ta, Ta at 1.6 Å", "bare_work_function_eV": 3.91}, "film": {"formula": "Co", "space_group": "P6_3/mmc", "lattice_lengths_A": [2.466, 2.466, 4.003], "face": "(10-11)", "cells_in_the_ending": 1, "outer_planes_before_relaxing": "Co, Co at 0.3 Å, Co at 1.9 Å, Co at 2.2 Å", "note": "The lattice lengths are the unstrained crystal's, and the bare levels the strained film's.", "bare_work_function_eV": 4.98}, "fit": "3 cells of Co(10-11) on 3 of Ta(100), with [2-1-1-3] along [01-1], in 32.6 Å² and 63 atoms; the film is strained by +1.4% and −4.4% in the plane and +1.6% along its normal", "values": {"work_of_separation_J_per_m2": 4.32, "shortest_distance_across_A": 2.4, "contact_potential_eV": 1.07}, "standard_errors": {}, "definitions": {"work_of_separation_J_per_m2": "The energy to part the interface into two relaxed slabs, with the film still strained.", "shortest_distance_across_A": "The shortest distance between an atom of the substrate and one of the film.", "contact_potential_eV": "The film's work function less the substrate's, on the bare faces that join."}, "search": ["the learned potential PET-MAD, with D3's dispersion, relaxed 32 placings, and has a work of separation of 5.39 J/m² for this one", "Co ends, before relaxing and in one cell of its face, in Co, Co at 0.3 Å, Co at 1.9 Å, Co at 2.2 Å", "the potential has no spin, and was given Ni in place of Co", "in the search, ferromagnetic Co kept its bulk's structure throughout"], "other_endings": [], "bonding": "shortest distance across 2.40 Å (Co–Ta, the film's atom first); contacts within 1.17 times their covalent radii and 0.7 Å of both atoms' shortest: Co–Ta 33.8 per nm² at 2.40–3.10 Å", "structure": {"cell_A": [[3.294, 3.294, 0.0], [-6.588, 3.294, 0.0], [0.0, 0.0, 38.4]], "symbols": "Ta Ta Ta Ta Ta Ta Ta Ta Ta Ta Ta Ta Ta Ta Ta Ta Ta Ta Ta Ta Ta Co Co Co Co Co Co Co Co Co Co Co Co Co Co Co Co Co Co Co Co Co Co Co Co Co Co Co Co Co Co Co Co Co Co Co Co Co Co Co Co Co Co", "substrate_atoms": 21, "positions_from_the_learned_potential_A": [[-3.3, 3.29, 7.49], [-1.65, 4.94, 8.93], [-3.3, 3.29, 10.6], [-1.65, 4.94, 12.28], [-3.3, 3.3, 13.9], [-1.68, 4.95, 15.51], [-3.19, 3.16, 17.13], [3.29, 3.29, 7.49], [1.64, 1.64, 8.93], [-3.3, 6.59, 10.6], [1.65, 1.65, 12.28], [0.0, 0.01, 13.91], [1.66, 1.69, 15.6], [-0.02, 0.14, 17.29], [-0.01, 3.29, 7.49], [-1.65, 1.64, 8.93], [-0.0, 3.29, 10.6], [-1.65, 1.65, 12.28], [-0.0, 3.28, 13.88], [-1.65, 1.6, 15.49], [-0.13, 3.29, 17.29], [-2.46, 1.92, 30.91], [-0.39, 3.1, 30.59], [-2.15, 3.5, 28.99], [-0.09, 4.68, 28.67], [-0.75, 2.89, 27.08], [1.31, 4.07, 26.76], [-0.45, 4.48, 25.16], [-1.68, 2.36, 24.84], [0.95, 3.87, 23.25], [-1.38, 3.95, 22.93], [-2.04, 2.16, 21.33], [0.02, 3.34, 21.01], [-1.74, 3.74, 19.42], [-2.97, 1.63, 19.1], [-3.55, 4.12, 30.91], [-1.49, 5.29, 30.59], [-3.25, 5.7, 28.99], [-4.48, 3.58, 28.67], [-1.85, 5.09, 27.08], [-3.08, 2.97, 26.76], [-4.84, 3.38, 25.16], [-2.78, 4.56, 24.84], [-3.44, 2.77, 23.25], [-2.48, 6.14, 22.93], [-3.14, 4.35, 21.33], [-4.37, 2.24, 21.01], [-2.84, 5.94, 19.42], [-4.07, 3.82, 19.1], [1.94, 3.02, 30.91], [0.7, 0.9, 30.59], [-1.06, 1.31, 28.99], [1.01, 2.49, 28.67], [0.34, 0.7, 27.08], [-4.18, 5.17, 26.76], [0.65, 2.28, 25.16], [2.71, 3.46, 24.84], [-4.54, 4.96, 23.25], [-0.28, 1.75, 22.93], [2.35, 3.25, 21.33], [1.12, 1.14, 21.01], [-0.64, 1.55, 19.42], [1.42, 2.72, 19.1]], "relaxed_positions_A": [[-3.3, 3.29, 7.49], [-1.65, 4.94, 8.93], [-3.3, 3.29, 10.6], [-1.65, 4.94, 12.28], [-3.3, 3.3, 13.92], [-1.7, 4.96, 15.52], [-3.26, 3.2, 17.12], [3.29, 3.29, 7.49], [1.64, 1.64, 8.93], [-3.3, 6.59, 10.6], [1.65, 1.65, 12.28], [0.0, 0.02, 13.94], [1.66, 1.68, 15.62], [0.01, 0.12, 17.28], [-0.01, 3.29, 7.49], [-1.65, 1.64, 8.93], [-0.0, 3.29, 10.6], [-1.65, 1.65, 12.28], [-0.0, 3.29, 13.92], [-1.65, 1.62, 15.54], [-0.15, 3.32, 17.22], [-2.41, 1.9, 30.93], [-0.35, 3.08, 30.61], [-2.11, 3.48, 29.01], [-0.04, 4.66, 28.69], [-0.71, 2.87, 27.1], [1.36, 4.05, 26.78], [-0.4, 4.46, 25.18], [-1.64, 2.34, 24.86], [0.98, 3.81, 23.24], [-1.36, 3.96, 22.95], [-1.97, 2.12, 21.35], [-0.01, 3.37, 20.97], [-1.71, 3.77, 19.3], [-2.94, 1.7, 19.11], [-3.51, 4.09, 30.93], [-1.45, 5.27, 30.61], [-3.21, 5.68, 29.01], [-4.44, 3.56, 28.69], [-1.81, 5.07, 27.1], [-3.04, 2.95, 26.78], [-4.8, 3.36, 25.18], [-2.73, 4.54, 24.86], [-3.39, 2.72, 23.27], [-2.48, 6.14, 22.94], [-3.11, 4.28, 21.35], [-4.33, 2.25, 21.04], [-2.76, 5.89, 19.55], [-4.2, 3.96, 19.19], [1.98, 3.0, 30.93], [0.75, 0.88, 30.61], [-1.01, 1.29, 29.01], [1.05, 2.47, 28.69], [0.39, 0.68, 27.1], [-4.13, 5.15, 26.78], [0.69, 2.26, 25.18], [2.76, 3.44, 24.86], [-4.49, 4.91, 23.26], [-0.28, 1.76, 22.97], [2.35, 3.19, 21.32], [1.05, 1.17, 21.1], [-0.66, 1.49, 19.37], [1.4, 2.68, 19.05]], "largest_force_eV_per_A": 0.059}, "run_times": ["structure search with the learned potential PET-MAD and D3 (63 atoms): 92 s on 16 vCPUs (AMD EPYC).", "r²SCAN+rVV10 relaxation of a slab in our DFT code, 3 runs (21 to 63 atoms): 46 to 432 s each on 16 vCPUs (AMD EPYC, Intel Xeon).", "r²SCAN+rVV10 single point of a slab in our DFT code, 3 runs (21 to 63 atoms): 26 to 901 s each on 16 vCPUs (AMD EPYC, Intel Xeon)."]}